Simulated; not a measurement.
{"formula": "KZnBr3·2H2O", "space_group": "P2_1/c", "property": "band gap under pressure", "method": {"name": "r²SCAN, from cells of slightly less and more volume with the shape and atoms relaxed, at 0 K", "program": "dft", "known_error": "In our tests of r²SCAN on nine mostly stiff crystals without moments, the gap's dE/d ln V was on average 1.0 eV from the measured one and its dE/dP 7 meV per GPa, though a soft crystal's error per GPa can be many times that."}, "notes": ["The remaining notes are on the crystal's structure and ground state.", "The gap in r²SCAN is typically 20 to 30% too narrow, by our tests."], "values": {"gap_slope_with_pressure_meV_per_GPa": 79.7, "gap_slope_with_log_volume_eV": -1.11, "least_direct_gap_slope_with_log_volume_eV": -1.11, "hydrostatic_bulk_modulus_GPa": 14.0}, "structure": {"cell": {"a": 6.663, "b": 12.352, "c": 11.109, "beta": 116.49}, "sites": [["K", "4e", 0.2322, 0.1708, 0.4955], ["Zn", "4e", 0.502, 0.0743, 0.2422], ["O", "4e", 0.0777, 0.6855, 0.6813], ["O", "4e", 0.4009, 0.6879, 0.3531], ["H", "4e", -0.0018, 0.6383, 0.7149], ["H", "4e", 0.1457, 0.6373, 0.6411], ["H", "4e", 0.2739, 0.7353, 0.2936], ["H", "4e", 0.3632, 0.6584, 0.4215], ["Br", "4e", 0.1139, 0.107, 0.1698], ["Br", "4e", 0.2719, 0.6029, 0.0228], ["Br", "4e", 0.4266, 0.0996, 0.8267]], "relaxed_in": "r²SCAN", "starting_structure": "a calculated one from the Materials Project"}, "ground_state": {"method": "r²SCAN", "program": "dft", "energy_above_hull_meV_per_atom": 0, "band_gap_eV": 4.43, "magnetic_order": "none"}, "notes_on_the_results": {"notes": ["With 2% less and more volume (steps of 0.02 in ln V), and the shape and atoms relaxed, the pressure changes by +0.30 and −0.26 GPa, which is a bulk modulus of 14.0 GPa. Each 1% of volume changes a by 0.31%, b by 0.31% and c by 0.34%, and the angles too.", "The r²SCAN gap changes by +23 meV when squeezed and by −22 meV when stretched, so dE/d ln V is −1.11 eV and dE/dP is 79.7 meV per GPa.", "The gap stays direct, so the least direct gap has nearly the same slope."]}, "run_times": {"this_property": ["r²SCAN relaxation in a fixed cell, 9 runs (44 atoms, 48 k-points): from 27 s (3 steps) to 68 s (8 steps) on 16 vCPUs (AMD EPYC), summing to 7.0 min.", "r²SCAN single point with band energies, 3 runs (44 atoms, 12 k-points, bands at 22 k-points): 14 to 18 s each on 16 vCPUs (AMD EPYC), summing to 49 s.", "Together these used 2.1 vCPU-hours."]}}